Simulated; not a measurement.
{"formula": "Hf2PtN", "space_group": "Cmcm", "property": "Bader charges", "method": {"name": "r²SCAN, with Bader's analysis of the density", "program": "our DFT code", "known_error": "In our tests on over 100 crystals, our DFT code's and VASP's mean charges of an element differed by 0.01 e in the median, and by about 0.3 e at most, in perchlorates, where our DFT code's match a calculation with all the electrons."}, "notes": ["Sites are numbered by element in the order of the structure's list, and are given only where an element's atoms differ by 0.05 e or more.", "A Bader charge is not an oxidation state: in a salt it's usually smaller, and in an alloy it also counts how the atoms share the space.", "Our own script averages the atoms' charges, and gives any maximum of the density on a bond between two like atoms of a non-metal or metalloid to those atoms.", "Electrons between the atoms, as in an electride, count as an atom's unless the density has a maximum there.", "The values leave out spin–orbit coupling."], "structure": {"cell": {"a": 3.171, "b": 16.767, "c": 4.504}, "sites": [["Hf", "4c", 0, 0.1003, 0.25], ["Hf", "4c", 0, 0.2912, 0.25], ["Pt", "4c", 0, 0.4533, 0.25], ["N", "4c", 0, 0.6984, 0.25]], "relaxed_in": "r²SCAN", "starting_structure": "a calculated one from the Alexandria database"}, "values": {"mean_charges_e": {"Hf": 1.75, "Pt": -1.5, "N": -2.0}, "charges_of_unlike_sites_e": {"Hf1": 1.86, "Hf2": 1.63}, "mean_basin_volumes_Å3": {"Hf": 12.9, "Pt": 22.2, "N": 11.8}}, "ground_state": {"method": "r²SCAN", "program": "our DFT code", "energy_above_hull_meV_per_atom": 118, "magnetic_order": "none"}, "run_times": {"this_property": ["Our DFT code, r²SCAN single point with Bader charges (8 atoms, 972 k-points): 96 s on 4 vCPUs (Intel Xeon)."]}}